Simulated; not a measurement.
{"formula": "CrSnSbO6", "space_group": "P4_2nm", "property": "lattice thermal conductivity", "of": {"temperature_K": 600}, "method": {"name": "the phonons' Boltzmann equation with three-phonon, four-phonon and isotope scattering but none by spins, and wave-like tunnelling between branches, on forces from r²SCAN+U", "program": "The DFT code, phono3py 4.13 and FourPhonon 1.3, with our own scripts for the force constants", "known_error": "In our test of r²SCAN near 300 K on 44 crystals that are bonded in three dimensions, it lay typically 13% above single crystals' measured values and 50% above polycrystals', and one in ten was off by a factor of 2. None of those was a metal or a magnet, or held hydrogen."}, "notes": ["The conductivity is a mean over directions, for the perfect lattice as it is at 0 K, whether or not that survives to this temperature.", "The force constants were fitted to the forces in 40 randomly displaced supercells, with Born charges found by perturbation theory with PBEsol+U, on the crystal as relaxed in that, with a U of 2.8 eV on Cr.", "The strongest bonds set the cubic forces' share, which says little of a loosely held atom.", "The carriers' medians are weighted by the heat that each mode carries, and that of the free path needn't be the product of the other two. These medians follow whichever modes still carry the heat, so more scattering can raise them.", "Branches are counted from the lowest at each wavevector.", "The phonons' mesh has 405 wavevectors, and a listed mode's share of the heat is that of all its equivalent wavevectors together. The modes nearest Γ also stand for the longer waves that the mesh misses, so their shares, and those of the lowest frequencies, depend on the mesh.", "Tunnelling between branches is in the conductivity, and is left out of the shares of the heat and of the medians.", "The crystal is taken as perfectly ordered, and any mixing of its elements on one kind of site, as in a solid solution, would usually lower the conductivity, and greatly if their masses differ widely.", "The heat capacity and the diffusivity too are the vibrations' alone.", "Wavevectors q are in the reciprocal axes of the conventional cell.", "The values leave out spin–orbit coupling.", "The remaining notes are on the crystal's structure and ground state.", "In our tests on oxides, the gap in r²SCAN with a U missed measured ones by 0.5 eV on average, and was about as often too wide as too narrow.", "r²SCAN+U can choose the wrong magnetic order, or give one to a crystal that really has none."], "values": {"conductivity_W_per_m_K": 15, "conductivity_by_axis_W_per_m_K": {"a": 14, "b": 14, "c": 17}, "isotopically_pure_conductivity_W_per_m_K": 15, "conductivity_in_100_nm_grains_W_per_m_K": 8.9, "conductivity_by_axis_within_one_100_nm_grain_W_per_m_K": {"a": 8.8, "b": 8.8, "c": 9.1}, "frequency_below_which_heat_is_carried_in_100_nm_grains_cm-1": {"50%": 114, "90%": 268}, "percent_of_heat_by_the_lowest_three_branches_in_100_nm_grains": 59, "lattice_thermal_diffusivity_mm2_per_s": 4.4, "isochoric_heat_capacity_MJ_per_m3_K": 3.35, "heat_carriers": {"median_free_path_nm": 52, "median_speed_km_per_s": 3.9, "median_lifetime_ps": 11, "percent_of_heat_capacity_that_carries_half_the_heat": 0.92}, "frequency_below_which_heat_is_carried_cm-1": {"50%": 86, "90%": 203}, "percent_of_heat_by_frequency_cm-1": {"0 to 50": 18, "50 to 100": 41, "100 to 150": 24, "150 to 200": 7, "200 to 250": 4, "250 to 300": 3, "over 300": 4}, "percent_of_heat_by_branch": {"1": 32, "2": 19, "3": 21, "4": 5, "5": 7, "6": 2, "7 to 54": 15}, "modes_that_carry_the_most_heat": [{"branch": 3, "at": "q = (0, 0, 1/5)", "equivalent_wavevectors": 2, "frequency_cm-1": 61, "speed_km_per_s": 8.4, "lifetime_ps": 60, "percent_of_heat": 5.0}, {"branch": 3, "at": "q = (1/9, 0, 1/5)", "equivalent_wavevectors": 8, "frequency_cm-1": 81, "speed_km_per_s": 7.6, "lifetime_ps": 19, "percent_of_heat": 4.9}, {"branch": 1, "at": "q = (1/9, 0, 1/5)", "equivalent_wavevectors": 8, "frequency_cm-1": 42, "speed_km_per_s": 3.9, "lifetime_ps": 56, "percent_of_heat": 3.8}, {"branch": 1, "at": "q = (1/9, 0, 0)", "equivalent_wavevectors": 4, "frequency_cm-1": 33, "speed_km_per_s": 4.1, "lifetime_ps": 78, "percent_of_heat": 3.6}, {"branch": 3, "at": "q = (1/9, 0, 0)", "equivalent_wavevectors": 4, "frequency_cm-1": 52, "speed_km_per_s": 6.4, "lifetime_ps": 30, "percent_of_heat": 3.4}, {"branch": 1, "at": "q = (1/9, 1/9, 1/5)", "equivalent_wavevectors": 8, "frequency_cm-1": 42, "speed_km_per_s": 3.5, "lifetime_ps": 46, "percent_of_heat": 2.3}, {"branch": 1, "at": "q = (2/9, 1/9, 1/5)", "equivalent_wavevectors": 16, "frequency_cm-1": 66, "speed_km_per_s": 4.3, "lifetime_ps": 18, "percent_of_heat": 2.2}, {"branch": 2, "at": "q = (1/9, 1/9, 1/5)", "equivalent_wavevectors": 8, "frequency_cm-1": 63, "speed_km_per_s": 4.7, "lifetime_ps": 22, "percent_of_heat": 2.0}], "heat_capacity_weighted_anharmonic_linewidth_percent_of_frequency": 1.6, "cubic_forces_at_classical_thermal_displacements_percent_of_harmonic": 18, "four_phonon_percent_of_heat_carrying_phonons_scattering": 6, "tunnelling_percent_of_conductivity": 4}, "structure": {"cell": {"a": 4.654, "c": 9.33}, "sites": [["Cr", "2a", 0, 0, 0], ["Sn", "2a", 0, 0, 0.3325], ["Sb", "2a", 0, 0, 0.666], ["O", "4c", 0.1884, 0.1884, 0.8322], ["O", "4c", 0.197, 0.197, 0.5044], ["O", "4c", 0.1973, 0.1973, 0.1627]], "relaxed_in": "r²SCAN+U (U = 1 eV on Cr)", "starting_structure": "a calculated one from the Materials Project"}, "ground_state": {"method": "r²SCAN+U", "program": "dft", "energy_above_hull_meV_per_atom": 0, "magnetic_order": "antiferromagnetic"}, "notes_on_the_results": {"notes": ["The forces are those of the antiferromagnetic state that was calculated, at 0 K. Its spins then have less symmetry than the crystal, so the fit averages the force constants over their domains, and misses the harmonic forces by 0.8%. Heat that the spins carry is left out, and so is their scattering of phonons. That scattering would lower the lattice's part, above all where the spins are disordered. In our test at 300 K, MnF₂, MnO and MnTe, and NiO and Fe₂O₃ with a U, came out at 0.7 to 1.4 times their measured conductivities, but Cr₂O₃ at 3.4 times.", "The conductivity would be 6% higher without four-phonon scattering, and 1% higher in the relaxation-time approximation.", "Our own correction for the longest sound waves, which phono3py's mesh samples poorly, gives 14% of the conductivity.", "The grains' walls are taken to scatter every phonon. The conductivity in grains includes 0.53 W/(m K) of tunnelling, which was calculated again with the walls' scattering added to the modes' widths. The values by axis within one grain include tunnelling.", "Tunnelling isn't calculated again for the mean values without four-phonon scattering and with one isotope of each element, but is held at 0.52 W/(m K).", "By the fitted force constants, the lowest optical mode at Γ is 114 cm⁻¹, moving the atoms mostly perpendicular to c, with 54% of its kinetic energy on Sn and 38% on Sb; and the lowest mode of the waves that double the cell, at Z, is 71 cm⁻¹, moving the atoms mostly perpendicular to c, with 38% of its kinetic energy on Sn, 32% on Sb, 19% on O and 11% on Cr. A mode can be low because its atoms are heavy, so these shares needn't show which atom is held most loosely.", "A separate calculation of its harmonic spectrum, by frozen waves, found no imaginary mode at its own wavevectors."]}, "run_times": {"this_property": ["Drawing of randomly displaced supercells: 3 s on 4 vCPUs (AMD EPYC).", "r²SCAN+U single point, 44 runs (spin-polarised): from 23 s (108 atoms, 4 k-points) to 1.8 min (180 atoms, 4 k-points) on 16 vCPUs (AMD EPYC), summing to 37 min.", "PBEsol+U single point (36 atoms, 24 k-points, spin-polarised): 38 s on 4 vCPUs (AMD EPYC).", "PBEsol+U single point (36 atoms, 90 k-points, spin-polarised): 41 s on 16 vCPUs (AMD EPYC).", "PBEsol+U relaxation (36 atoms, 24 k-points, spin-polarised, 6 steps): 24 s on 16 vCPUs (AMD EPYC).", "PBEsol+U single point with band energies, 2 runs (36 atoms, 90 k-points, spin-polarised): 65 s (bands at 20 k-points) and 81 s (bands at 66 k-points) on 16 vCPUs (AMD EPYC).", "PBEsol+U DFPT permittivity and Born charges with their ground state (36 atoms, 32 k-points, further k-points of its own for the field's response, spin-polarised): 3.1 min on 16 vCPUs (AMD EPYC).", "phono3py and FourPhonon, phonon Boltzmann transport with three-phonon scattering and randomly sampled four-phonon processes, after a fit of force constants to given forces (18 atoms, 405 three-phonon q-points): 3.0 min on 16 vCPUs (AMD EPYC).", "Together these used 12 vCPU-hours."]}}